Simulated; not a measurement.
{"step": "CCCC* → CCC* + C*", "face": "δ-Ni₂Si(100)", "about": "Part of a survey of atoms and small clusters of C, B, Si and P, some with N or O, which a precursor or co-reactant might leave in the thermal atomic layer deposition of Ni2Si on itself. The slab was cut from the crystal at rev-vdW-DF2's lattice (a = 5.016, b = 3.715, c = 7.040 Å), and is 6.9 Å thick, with its lowest 44% of atoms held and Ni outermost. In rev-vdW-DF2 it had the lowest surface energy, by only 1 to 3%, of 57 endings of 9 low-index faces that aren't polar, each in its smallest cell, at chemical potentials midway between those of the film's equilibria with its two neighbouring solids. In rev-vdW-DF2's tests of this slab with Cl, CO and an adatom, a finer k-mesh than the energies' moved an energy of adsorption by up to 0.007 eV (0.5%), a wider cell (where the site was the same) by 0.009 eV (0.7%), and more held layers by 0.07 eV (5.0%), where the percentages are of those energies' mean size. The film is taken to be this form of the crystal, though it may grow in another, or be amorphous.", "method": "Plane-wave PAW DFT in our DFT code. rev-vdW-DF2 made the structures and vibrations, from starts that learned potentials proposed, and r²SCAN+rVV10, optB88-vdW and RPBE are single points on those structures. optB88-vdW is close kin to rev-vdW-DF2, so their agreement shows little, and RPBE has no dispersion, so it binds large fragments too weakly. A star marks what is adsorbed. Each fragment is alone in its cell on a clean face, where a film that grows is crowded and rough. Energies are electronic, with no zero-point energy unless they say so. The slab is Ni48Si24, with its lowest 32 atoms held, in a cell of 1.05 nm² by 22.5 Å, with a dipole correction. Its k-mesh is 2×2 shifted for structures and 3×3 for energies, which are extrapolated from a Gaussian smearing of 0.2 eV. Each energy had a search for lower electronic states. rev-vdW-DF2's also tested for a magnet, and the other methods have spin only where it found one. Wavenumbers are with the slab held still, so by the reduced mass the stretch of a bond to one of its atoms is too low, by up to about half where that atom is much the lighter. Reactants and products are each at their lowest found, and apart, from runs that aren't among those timed here. Atoms count as bonded within 1.22 times the sum of their covalent radii plus 0.1 Å, and hollows of different stacking aren't told apart.", "search": "The learned potential PET-MAD began 18 scans and 40 guesses with the bonds half made, and refined the lowest, which it also tried at 24 other places. Another learned potential climbed from 32 copies of the lowest tops. DFT tried 4 of the lowest paths, and a lower one may exist. Moves between sites and conformers are taken to be faster than the step. One calculator jumped between all these structures, which is the likely cause of any warning on its trajectory's energy.", "known_errors": ["Against 15 barriers of small molecules on Ru, Rh, Ir and NiAl, derived from measurements (three are those of functionals that match molecular beams, one of them RPBE), the mean absolute error was 0.41 eV (46% of the mean size) in rev-vdW-DF2, 0.50 (55%) in r²SCAN+rVV10, 0.35 (39%) in optB88-vdW and 0.16 (18%) in RPBE. On average rev-vdW-DF2 put the 7 from the gas 0.56 eV (77%) too low, the 5 splittings on the surface 0.29 eV (31%) too low and the 3 recombinations 0.28 eV (22%) too high. In rev-vdW-DF2, 29 differences between them of over 0.2 eV (0.87 on average) were 58% off, and 86% had the right sign. So rev-vdW-DF2 missed our pass mark (0.2 eV and 25%, with differences under 50% off and 85% right in sign). RPBE met it. Trends between faces are barely tested. No measured case had a halogen, a precursor or a large ligand, or was on Mo or a silicide.", "No measured case had B, Si, P, a bare cluster or a C–C scission, and the error in an energy of formation grows with each atom.", "A random 162 steps were searched again on PET-MAD alone, about three times as hard and from another seed. In rev-vdW-DF2 its top was over 0.1 eV lower (about 14% of a typical barrier) in 24, and that much higher in 11. Only 10 of the lower ones were converged saddles that lead to the products, and those were at most 0.5 eV lower.", "As a test of the program alone, VASP made r²SCAN+rVV10 single points on the same structures for 1099 steps of smaller fragments without spin. Its barriers differed from our DFT code's by a mean 0.004 eV (0.6% of their mean size), and by at most 0.03."], "outcome": "The top is a saddle that was converged on DFT's forces, with a negative curvature along its mode. DFT relaxations from its two sides gave the structures before and after it. Those could stop at 0.05 eV/Å, so either may be a shelf and no true minimum.", "top_above_the_reactants_eV": {"rev-vdW-DF2": 1.95, "r²SCAN+rVV10": 2.01, "optB88-vdW": 2.08, "RPBE": 2.06, "range": "0.13 eV, 6% of their mean size (0.13 eV without RPBE)"}, "reaction_energy_eV": {"rev-vdW-DF2": 0.84, "r²SCAN+rVV10": 0.8, "optB88-vdW": 0.94, "RPBE": 0.92, "range": "0.14 eV, 16% of their mean size (0.14 eV without RPBE)", "signs": "agree"}, "rates": {"about": "By transition-state theory, at kT/h over the highest in free energy of the top and the two sides, with no tunnelling, diffusion or count of equivalent paths. Where two fragments meet, a constant is per site, and is to be multiplied by both coverages. The adsorbate's atoms vibrate harmonically on a rigid slab, with imaginary modes and those under 50 cm⁻¹ raised to that, which understates the entropy of what is loosely bound.", "°C": [200, 300, 400], "forward": {"rev-vdW-DF2_zero_point_change_to_the_top_eV": -0.09, "rev-vdW-DF2_prefactor_over_the_top_at_300_°C_per_s": "2.8e+12", "log10_rate_constant_per_s": {"rev-vdW-DF2": [-7.3, -3.8, -1.4], "r²SCAN+rVV10": [-8.1, -4.4, -1.9], "optB88-vdW": [-8.8, -5.0, -2.4], "RPBE": [-8.5, -4.8, -2.2], "range": [1.5, 1.2, 1.0], "range_without_RPBE": [1.5, 1.2, 1.0]}}, "backward": {"rev-vdW-DF2_zero_point_change_to_the_top_eV": -0.05, "rev-vdW-DF2_prefactor_over_the_top_at_300_°C_per_s": "1.1e+13", "log10_rate_constant_per_s": {"rev-vdW-DF2": [1.7, 3.8, 5.2], "r²SCAN+rVV10": [0.5, 2.8, 4.3], "optB88-vdW": [1.3, 3.4, 4.9], "RPBE": [1.3, 3.4, 4.9], "range": [1.2, 1.0, 0.9], "range_without_RPBE": [1.2, 1.0, 0.9]}}}, "in_rev-vdW-DF2": {"apart": {"CCCC*": "C to 2 Ni; C to 1 Ni; C to 1 Si; C to 1 Ni and 1 Si", "C*": "C to 3 Ni and 1 Si", "CCC*": "C to 2 Ni and 1 Si (×2); C to 2 Ni"}, "along_the_path": {"before": {"eV_against_the_top_on_the_structures_mesh": -1.35, "parting_C1–C2_Å": 1.36, "bonded": "C to 2 Ni and 1 Si (×2); C to 2 Ni (×2)"}, "top": {"eV_against_the_top_on_the_structures_mesh": 0.0, "parting_C1–C2_Å": 2.09, "bonded": "C to 3 Ni and 1 Si; C to 2 Ni (×2); C to 2 Ni and 1 Si"}, "after": {"eV_against_the_top_on_the_structures_mesh": -0.76, "parting_C1–C2_Å": 3.1, "bonded": "C to 3 Ni and 1 Si; C to 2 Ni (×2)"}}, "at_the_top": {"bonds_to_the_slab_Å": {"C1–Ni(s)": [1.82, 1.84, 2.16], "C1–Si(s)": [1.98], "C2–Ni(s)": [2.02, 2.07], "C3–Ni(s)": [2.1, 2.17], "C4–Ni(s)": [1.9, 1.94], "C4–Si(s)": [2.14]}, "own_bonds_Å": {"C2–C3": 1.34, "C3–C4": 1.38}, "bader_charge_e": -1.99, "bader_charges_e": {"C1": -0.87, "C2": -0.14, "C3": -0.45, "C4": -0.53}, "work_function_eV": {"clean": 4.95, "with_it": 5.39}, "d_band_centre_of_the_bonded_atoms_when_clean_eV": -1.53, "largest_move_of_a_slab_atom_Å": 0.64, "wavenumbers_cm-1": "319i 236 279 313 321 341 364 422 454 662 1004 1490", "structure_Å": "C1 0.00 0.00 0.45; C2 -0.14 1.93 1.24; C3 -1.20 2.75 1.07; C4 -2.18 3.68 0.82; Ni(s) -0.80 -0.96 -1.31; Si(s) 0.99 0.80 -1.07; Ni(s) 1.17 -1.37 0.08; Ni(s) -1.52 0.93 0.07; Ni(s) 0.36 2.93 -0.43; Si(s) -1.85 3.32 -1.26; Ni(s) -2.25 5.33 -0.19; Ni(s) -3.93 3.57 0.10"}}, "run_times": ["a search for a fragment's poses with the learned potential PET-MAD (76 atoms): 392 s on 16 vCPUs (Intel Xeon).", "a search for a step's saddles with the learned potential PET-MAD (76 atoms): 431 s on 16 vCPUs (Intel Xeon).", "rev-vdW-DF2 search for a saddle and its ends in our DFT code, with the learned potential PET-MAD choosing the steps, 2 runs (76 atoms): 357 to 957 s each on 16 vCPUs (AMD EPYC).", "rev-vdW-DF2 relaxation of a slab in our DFT code (72 atoms): 23 s on 16 vCPUs (AMD EPYC).", "rev-vdW-DF2 single point on a slab in our DFT code, with a search for lower electronic states, 3 runs (72 to 76 atoms): 21 to 418 s each on 16 vCPUs (AMD EPYC, Intel Xeon).", "r²SCAN+rVV10 single point on a slab in our DFT code, with a search for lower electronic states, 2 runs (72 to 76 atoms): 89 to 397 s each on 16 vCPUs (AMD EPYC, Intel Xeon).", "optB88-vdW single point on a slab in our DFT code, with a search for lower electronic states, 2 runs (72 to 76 atoms): 32 to 64 s each on 16 vCPUs (AMD EPYC, Intel Xeon).", "RPBE single point on a slab in our DFT code, with a search for lower electronic states, 2 runs (72 to 76 atoms): 26 to 40 s each on 16 vCPUs (AMD EPYC).", "searches for saddles and their ends with a learned potential, and not DFT (76 atoms): 12 s on one shared H100.", "rev-vdW-DF2 force constants of an adsorbate by finite differences in our DFT code (76 atoms): 579 s on 16 vCPUs (Intel Xeon)."]}